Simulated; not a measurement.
{"material": "amorphous Ge₃₃S₆₇", "nominal_atomic_percent": {"Ge": 33.0, "S": 67.0}, "how_its_cells_were_made": "A learned potential (a NEP) cooled 6 melts of about 100 atoms (starting temperature 1200 K) at 0.7 K/ps, under 0.3 GPa, and another, PET-MAD, annealed them. VASP, in r²SCAN+rVV10 without spin, then relaxed each glass's atoms and volume at 0 K. The melts were cooled under a load, which was chosen to bring six trial glasses near their measured densities. So fast a quench leaves more disorder than a real glass has, and the composition may really crystallise or unmix.", "cell": "Number 6 of 6. One cell's values scatter about the glass's.", "atoms_in_the_cell": {"Ge": 33, "S": 67}, "structure": {"method": "A learned potential's quench, last relaxed in r²SCAN+rVV10 by our DFT code.", "cubic_cell_side_angstrom": 13.945, "positions_angstrom": {"Ge": [[3.0, 11.07, 6.6], [4.74, 1.79, 2.21], [12.77, 3.97, 0.47], [12.54, 8.06, 7.25], [1.36, 0.28, 6.46], [0.87, 1.95, 4.12], [11.14, 11.22, 7.86], [5.41, 3.51, 9.59], [10.77, 7.06, 4.64], [9.34, 4.27, 5.9], [10.6, 0.65, 9.32], [3.48, 8.2, 8.42], [7.82, 12.75, 3.42], [3.55, 10.83, 12.97], [0.83, 10.05, 0.32], [4.98, 4.91, 1.33], [13.07, 0.47, 1.45], [10.8, 9.68, 12.8], [6.51, 7.11, 9.66], [2.81, 2.53, 8.65], [5.51, 12.71, 11.84], [1.52, 6.01, 8.27], [8.03, 2.3, 3.55], [2.53, 7.48, 0.61], [7.93, 5.72, 3.2], [7.15, 0.76, 10.38], [11.11, 6.11, 13.21], [1.66, 4.77, 2.34], [8.71, 11.18, 6.21], [5.5, 11.01, 5.01], [11.51, 13.08, 12.52], [10.85, 11.73, 1.7], [8.22, 7.6, 12.01]], "S": [[5.14, 13.84, 9.95], [1.99, 6.94, 2.72], [2.71, 7.01, 6.68], [6.04, 7.17, 11.84], [2.64, 6.89, 10.02], [0.72, 7.81, 13.43], [5.83, 3.09, 0.51], [12.06, 4.29, 12.32], [13.4, 1.1, 5.6], [3.68, 4.0, 2.99], [6.17, 6.61, 2.15], [8.73, 7.39, 9.85], [11.65, 11.19, 11.35], [8.79, 3.94, 2.22], [8.57, 9.64, 12.86], [8.49, 0.48, 8.62], [0.31, 4.1, 3.95], [7.27, 9.68, 5.44], [9.27, 7.5, 3.07], [1.19, 3.83, 7.88], [12.25, 12.93, 2.93], [5.23, 10.52, 11.55], [11.91, 5.84, 1.34], [5.73, 12.04, 3.04], [10.72, 4.07, 9.06], [10.88, 11.16, 5.65], [3.54, 9.53, 0.92], [2.38, 10.14, 8.51], [10.39, 7.76, 6.73], [13.52, 13.51, 13.39], [3.71, 5.81, 13.68], [1.19, 0.84, 2.2], [11.76, 9.84, 0.87], [5.73, 5.41, 8.49], [8.32, 0.56, 2.17], [13.26, 6.38, 8.52], [8.9, 5.95, 13.32], [1.04, 4.03, 0.32], [4.85, 2.41, 7.71], [3.46, 3.25, 10.66], [12.45, 8.3, 3.87], [11.68, 7.83, 11.89], [3.7, 9.69, 4.97], [12.65, 9.79, 8.64], [11.24, 4.91, 4.93], [4.83, 12.35, 6.68], [9.92, 12.85, 0.07], [7.57, 13.5, 12.19], [11.75, 2.25, 1.52], [11.62, 2.39, 8.32], [13.82, 8.04, 5.39], [9.35, 2.12, 5.33], [1.8, 0.51, 8.62], [1.56, 10.81, 12.13], [7.93, 13.19, 5.61], [4.16, 12.92, 13.6], [2.78, 1.48, 5.19], [5.64, 8.76, 8.45], [10.7, 0.97, 11.52], [9.09, 10.98, 2.82], [1.12, 12.09, 5.93], [12.1, 13.11, 8.6], [5.96, 2.33, 4.19], [8.93, 4.3, 8.1], [7.12, 2.95, 10.87], [9.0, 10.94, 8.41], [7.49, 5.4, 5.34]]}}, "density": {"method": "The volume that VASP's r²SCAN+rVV10 gave after the learned potential's quench.", "known_error": "It was about 4% under the measured density in 32 chalcogenide glasses and films.", "g_per_cm3": 2.78}, "thermal_conductivity": {"method": "Calculated by the harmonic theory of Allen and Feldman, in r²SCAN+rVV10 without spin, by our plane-wave PAW DFT code. That relaxed the cell's atoms again at its volume, to 0.003 eV/Å, and found its force constants by perturbation theory, at 300 eV and Γ. They were interpolated to 4×4×4 wavevectors, with the long-ranged forces of the Born charges. A mode's diffusivity sums its couplings to the others by the heat flux, and we gave that sum's delta function a Gaussian's standard deviation of 0.62 meV, which is four spacings of the lower half of the modes. The modes have Bose–Einstein statistics, and the structure is frozen at every temperature. Anharmonicity, the long free paths of sound waves, any electrons' heat and a film's interfaces are left out.", "known_error": "It usually reads low, and it failed its check on changes. For about 35 chalcogenide glasses and films at room temperature, it gave a median of about 0.75 of the measured value, and 0.6 to 1.15 for eight in ten. Most bulk selenides read about 0.7, as did Ge₂Sb₂Te₅, the best-measured film, while one laboratory's films and two Te-rich glasses mostly read high. It followed the changes among bulk Ge–Ga–Se glasses, but among like tellurides it did worse than assuming none. Other temperatures are unchecked, and many such glasses soften or crystallise below 600 K.", "at_300_k_w_per_m_k": 0.253, "along_x_y_and_z_at_300_k_w_per_m_k": [0.256, 0.325, 0.179], "by_temperature_w_per_m_k": {"100 K": 0.194, "150 K": 0.222, "200 K": 0.238, "250 K": 0.248, "300 K": 0.253, "400 K": 0.26, "500 K": 0.263, "600 K": 0.265}}, "dielectric_response": {"method": "Perturbation theory in r²SCAN+rVV10 by our DFT code, on one shifted k-point, with the ions' part from the harmonic modes at Γ. One soft mode can dominate that part in a cell.", "known_error": "These weren't checked against measurements, and defect levels in a quenched cell's gap can inflate them. In 99 chalcogenide cells the electronic constant was a median 6% above that of a method in VASP, and the static one 9%.", "electronic_dielectric_constant": 4.56, "static_dielectric_constant": 6.59, "mean_born_charges_e": {"Ge": 2.51, "S": -1.24}}, "run_times": ["r²SCAN+rVV10 relaxation, perturbation theory with a field and Allen–Feldman sums in our DFT code (100 atoms): 472 s on 16 vCPUs (AMD EPYC)."]}